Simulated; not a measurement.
{"formula": "Sc4Pd3Zn2", "space_group": "C2/m", "property": "plasma frequency and Fermi velocity", "method": {"name": "r²SCAN", "program": "The DFT code and BoltzTraP2 26.3.1", "known_error": "In our tests on 28 metals, its plasma frequencies missed the measured ones by 13% in the median and were mostly too high, most of all in the magnets Fe and FeSn, at 1.7 and 2.6 times the measured."}, "notes": ["BoltzTraP2 interpolated the bands from 1063 irreducible k-points. The sums over the Fermi surface are at 300 K, without spin–orbit coupling. The plasma frequency is Drude's, unscreened. All electrons are taken to have one mean free path λ, which isn't calculated. Correlations that make electrons heavier are left out."], "values": {"plasma_frequency_eV": 3.53, "rms_fermi_velocity_1e5_m_per_s": 3.95, "resistivity_times_mean_free_path_1e-16_ohm_m2": 16.9, "lowest_plasma_frequency_eV": 3.25, "highest_plasma_frequency_eV": 3.93, "resistivity_times_mean_free_path_along_best_axis_1e-16_ohm_m2": 14.7, "resistivity_times_mean_free_path_along_worst_axis_1e-16_ohm_m2": 19.5}, "structure": {"cell": {"a": 8.857, "b": 4.47, "c": 8.204, "beta": 98.49}, "sites": [["Sc", "4i", 0.0504, 0, 0.3353], ["Sc", "4i", 0.3505, 0, 0.1048], ["Pd", "2a", 0, 0, 0], ["Pd", "4i", 0.3484, 0, 0.4348], ["Zn", "4i", 0.272, 0, 0.7355]], "relaxed_in": "r²SCAN", "starting_structure": "a calculated one from the Alexandria database"}, "ground_state": {"method": "r²SCAN", "program": "dft", "energy_above_hull_meV_per_atom": 93, "magnetic_order": "none"}, "notes_on_the_results": {"notes": ["The plasma frequency is 3.93 eV at 12° from c, 3.36 along b and 3.25 at 12° from the normal to the bc plane, with a root mean square of 3.53. On their own k-mesh, these sums have 0.54 states per eV and atom at the Fermi level.", "The resistivity times λ is 14.7 × 10⁻¹⁶ Ω m² at 13° from c, 17.2 along b and 19.5 at 13° from the normal to the bc plane, with a harmonic mean of 16.9."]}, "run_times": {"this_property": ["r²SCAN single point with band energies, 5 runs (9 atoms, 300 k-points): from 8 s (bands at 148 k-points) to 18 s (bands at 1,063 k-points) on 16 vCPUs (AMD EPYC), summing to 64 s.", "BoltzTraP2, band interpolation and Boltzmann transport, 3 runs (9 atoms, 6 bands): from 3 s (148 irreducible k-points) to 6 s (1,063 irreducible k-points) on 4 vCPUs (AMD EPYC), summing to 12 s.", "Together these used 18 vCPU-minutes."]}}